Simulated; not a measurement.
{"formula": "HfSe2", "space_group": "P-3m1", "property": "point defect", "of": {"defect": "Se vacancy"}, "method": {"name": "DD-RSH-CAM supercell at one k-point, with the atoms relaxed from where r²SCAN+rVV10 left them after a search in PBEsol, and corrected for its size, with r²SCAN+rVV10's changes of energy in a larger supercell of 108 atoms", "program": "VASP 6.6.1, with our DFT code for the band gap and the permittivities, and pydefect 0.10.1 for the correction", "known_error": "Seven anion vacancies' levels were 0.2 eV from measured ones on average; those tests had no larger supercell and no relaxation in the hybrid."}, "notes": ["Charges from +2 to 0 were calculated, in a supercell of 54 atoms whose images lie 11.3 Å apart. There, at one mean-value k-point, away from Γ, VASP relaxed five defect structures with PBEsol, and then, with r²SCAN+rVV10, the best at each charge that the defect held. A relaxation stops, often at its first step in the second functional, once it is predicted to gain under 4 meV more in the first or 8 meV in the second, and that gain is counted. One that runs out of steps may have up to 50 meV left. The size correction (after Kumagai and Oba) uses a static permittivity of 6 to 44 by axis.", "A shallow level's depth isn't the hybrid's own, since the model takes its mass and permittivity from the study in r²SCAN.", "The remaining notes are on the crystal's structure and ground state.", "With spin–orbit coupling a gap in r²SCAN+rVV10 is usually too narrow, so it needn't be nearer the real one than the gap without."], "caution": "Some of these results are doubtful; see the notes after them.", "structure": {"cell": {"a": 3.752, "c": 6.207}, "sites": [["Hf", "1a", 0, 0, 0], ["Se", "2d", "1/3", "2/3", 0.2511]], "relaxed_in": "r²SCAN+rVV10", "starting_structure": "a calculated one from the Materials Project"}, "values": {"host_band_gap_eV": 1.25, "stable_charges": [2, 1, 0], "further_charges_may_be_stable": true, "transition_levels": [{"charges": "+2/+1", "above_valence_band_eV": 1.2, "below_conduction_band_eV": 0.05, "kind": "shallow donor"}, {"charges": "+1/0", "above_valence_band_eV": 1.24, "below_conduction_band_eV": 0.01, "kind": "shallow donor"}]}, "ground_state": {"method": "r²SCAN+rVV10", "program": "our DFT code", "energy_above_hull_meV_per_atom": 0, "magnetic_order": "none"}, "notes_on_the_results": {"notes": ["VASP then relaxed the perfect cell and two of the defect's structures in DD-RSH-CAM, on the same lattice but without dispersion forces. The perfect cell's atoms moved by up to 0.02 Å, which gained 0.07 eV, and the defect's structures were given the same moves beforehand. The valence-band top is the perfect cell's highest level, moved by r²SCAN's step from its k-point to the true top. The gap of 1.25 eV is DD-RSH-CAM's by our DFT code on r²SCAN's structure, plus the 0.02 eV by which relaxing widened it at the cell's k-point. These values leave out spin–orbit coupling, which narrows the ground state's gap by 0.18 eV. DD-RSH-CAM's share of exact exchange falls from 100% at short range to 10% at long range, which is the inverse of the crystal's electronic permittivity, and is half way between at 0.4 Å. Where a band edge is made of d levels whose shell isn't full, DD-RSH-CAM's gap can be far too wide: by 1 to 3 eV in the monoxides from MnO to NiO (Liu et al., 2020, J. Phys.: Condens. Matter 32, 015502). In our tests it is 0.7 eV too wide in TiO₂, whose shell is empty, and in LiCoO₂, whose cobalt has no moment, it is 6.5 eV where HSE06 gives 4.2.", "With r²SCAN+rVV10, VASP also relaxed the states that are stable or nearly so in a larger supercell, of 108 atoms whose images lie 14.4 Å apart, and corrected them likewise. That changed their energies by −0.38 eV at +2. DD-RSH-CAM wasn't run in that cell, and its energies at those charges are given the same changes.", "As the Fermi level rises through the gap, the defect's charge goes from +2 to +1, then 0. (+2/+1) is shallow: no deeper state of its electron was found, and a hydrogen-like model with a calculated band mass of 0.5 free-electron masses binds it by roughly 0.051 eV. (+1/0) is shallow: no deeper state of its electron was found, and a hydrogen-like model with a calculated band mass of 0.5 free-electron masses binds it by roughly 0.013 eV. No negative state was found to be stable in the gap.", "Counting from the valence-band top, the study from r²SCAN+rVV10's energies, in HSE06's gap of 1.2 eV, has (+2/+1) shallow, about 0.051 eV from the conduction-band bottom by a hydrogen-like model; (+1/0) shallow, about 0.013 eV from the conduction-band bottom by a hydrogen-like model.", "At a charge of +2, its 3 nearest Hf (at first 2.66 Å away) move about 0.35 Å outwards.", "The defect's own relaxation in DD-RSH-CAM gained 0.02 eV at +2 and 0.01 eV at +1.", "No run was made at a negative charge, since the search stops where PBEsol shows no level of the defect's own for more electrons, so such a state isn't ruled out.", "The remaining notes are on the crystal's structure and ground state.", "At its size, the gap in r²SCAN+rVV10 is typically 20 to 40% too narrow, by our tests, and can be under half the real one."]}, "run_times": {"this_property": ["Our DFT code, r²SCAN DFPT permittivity and Born charges with their ground state (3 atoms, 243 k-points, 1,125-point k-mesh for the density and further k-points of its own for the field's response): 68 s on 4 vCPUs (Intel Xeon 6975P-C).", "Our DFT code, RPA@r²SCAN dielectric matrix at one q-point with its ground state (3 atoms, 9 k-points, 679 empty bands, 150 eV screening cutoff): 8 s on 4 vCPUs (AMD EPYC).", "Our DFT code, DD-RSH-CAM single point (3 atoms, 243 k-points): 19 s on 16 vCPUs (AMD EPYC).", "Our DFT code, DD-RSH-CAM's screened stand-in single point with band energies (3 atoms, 243 k-points, bands at 4 k-points): 39 s on 16 vCPUs (AMD EPYC).", "Our DFT code, r²SCAN single point, 2 runs (3 atoms): 5 s (144 k-points) and 8 s (600 k-points) on 4 vCPUs (AMD EPYC).", "Our DFT code, r²SCAN single point with band energies, 4 runs (3 atoms): from 5 s (320 k-points, bands at 15 k-points) to 7 s (320 k-points, bands at 207 k-points) on 4 vCPUs (AMD EPYC), summing to 23 s.", "Our DFT code, HSE06 single point with band energies (3 atoms, 243 k-points, bands at 4 k-points): 40 s on 16 vCPUs (AMD EPYC).", "Our DFT code, r²SCAN DFPT Γ-point phonons, permittivity and Born charges with their ground state (3 atoms, 243 k-points, 1,125-point k-mesh for the density and further k-points of its own for the field's response): 58 s on 4 vCPUs (AMD EPYC).", "pydefect, finite-size charge corrections, 7 runs: 2 to 3 s each on 4 vCPUs, summing to 17 s.", "Its runs, timed or not, include those on the perfect crystal, and the semilocal search for the defect's structures."]}}